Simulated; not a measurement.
{"formula": "SrSiO3", "space_group": "C2/c", "property": "relaxed structure and ground state", "method": {"name": "HSEsol", "program": "dft", "in_general": "The crystal is relaxed with density functional theory in a plane-wave PAW code, using HSEsol, a hybrid of PBEsol with a quarter of exact exchange at short range, with spin. DFT starts from a learned potential's guess (PET-MAD or PET-OMat) where that lies near the starting structure, and from the starting structure too where the guess goes far. A few collinear magnetic orders are tried wherever a moment survives, and the relaxation keeps the starting symmetry unless such an order lowers it. All this is at 0 K, for perfectly ordered crystals, without zero-point energy, spin–orbit coupling, a Hubbard U or long-range dispersion forces. Here r²SCAN relaxes each crystal first and searches its magnetic orders. HSEsol then relaxes it again on a coarser k-mesh, and its energy is corrected to the usual mesh by the change that r²SCAN shows between the two. In HSE06, where we tested it, that leaves an error of about 2 meV per atom in an insulator, and up to 20 in a metal. Where both functionals give a crystal no moments and a gap of over 0.15 eV, and r²SCAN shows that the coarser mesh displaces its structure, that is corrected in the same way.", "caveats": ["HSEsol keeps HSE06's screening length, which HSE06's authors chose partly by its agreement with 13 solids' measured band gaps, and this crystal may have been among them."]}, "structure": {"cell": {"a": 12.249, "b": 7.096, "c": 10.803, "beta": 111.63}, "sites": [["Sr", "4c", 0.25, 0.25, 0], ["Sr", "8f", 0.0867, 0.2407, 0.4991], ["Si", "4e", 0, 0.8322, 0.25], ["Si", "8f", 0.1242, 0.4576, 0.2463], ["O", "4e", 0, 0.3678, 0.25], ["O", "8f", 0.0474, 0.065, 0.89], ["O", "8f", 0.1071, 0.3101, 0.7482], ["O", "8f", 0.127, 0.4077, 0.1043], ["O", "8f", 0.2228, 0.4056, 0.3854]], "relaxed_in": "HSEsol", "starting_structure": "a measured one from the Crystallography Open Database", "before_relaxation": {"space_group": "C2/c", "cell": {"a": 12.333, "b": 7.146, "c": 10.885, "beta": 111.57}, "sites": [["Sr", "4c", 0.25, 0.25, 0], ["Sr", "8f", 0.0873, 0.2396, 0.4992], ["Si", "4e", 0, 0.8319, 0.25], ["Si", "8f", 0.1241, 0.4574, 0.246], ["O", "4e", 0, 0.369, 0.25], ["O", "8f", 0.0468, 0.0658, 0.8888], ["O", "8f", 0.1072, 0.3097, 0.7495], ["O", "8f", 0.1272, 0.4067, 0.1045], ["O", "8f", 0.222, 0.4059, 0.3832]]}}, "values": {"volume_Å3_per_atom": 14.55, "density_g_per_cm3": 3.74, "formation_energy_eV_per_atom": -3.21, "band_gap_eV": 6.42, "least_direct_gap_eV": 6.48, "magnetic_order": "none"}, "measured": ["Measured at 293 K: a = 12.333 Å, b = 7.146 Å, c = 10.885 Å and β = 111.57° (Nishi, Acta Crystallographica C, 1997; COD 2006166). The relaxed volume is 2.2% smaller. In the measured cell, the relaxed fractional coordinates put every atom within 0.03 Å of its measured place."], "notes_on_the_results": {"notes": ["Relaxed SrSiO₃: space group C2/c, 30 atoms in the primitive cell, 14.55 Å³ per atom, 3.74 g/cm³", "Neighbours: Sr1 and Sr2 have 8 O at 2.43 to 2.71 Å. Si1 and Si2 have 4 O at 1.58 to 1.66 Å [SiO₄ tetrahedron, angles 105 to 126°]. O1 and O3 have 2 Si at 1.66 Å (135° apart) and 2 Sr at 2.66 to 2.67 Å. O2, O4 and O5 have 1 Si at 1.58 to 1.59 Å and 3 Sr at 2.43 to 2.71 Å. The shortest Si–Si distance is 3.07 Å, Sr–Si 3.30 Å and Sr–Sr 4.00 Å.", "Formation energy: −3.210 eV per atom, from fcc Sr (space group Fm-3m, ferromagnetic in the lowest state that our search found in HSEsol, unlike the real metal), Si (space group Fd-3m) and O₂ molecules.", "Magnetism: no moments.", "r²SCAN had relaxed the crystal to 14.90 Å³ per atom.", "Band gap (HSEsol): 6.42 eV, indirect, from a point near k = (0.09, 0, 0.31) to Γ. At their nearest, the two edges' k-points lie 0.21 Å⁻¹ apart. The least direct gap is 6.48 eV, at Γ. On this structure r²SCAN's gap is 5.43 eV, and its least direct gap is 5.49 eV. Here k is in the reciprocal axes of the conventional cell."]}, "run_times": {"this_calculation": ["r²SCAN single point, 3 runs (30 atoms): from 9 s (15 k-points) to 32 s (96 k-points) on 4 vCPUs, summing to 58 s.", "r²SCAN single point (30 atoms, 96 k-points): 12 s on 16 vCPUs (AMD EPYC).", "r²SCAN relaxation (30 atoms, 24 k-points, 5 steps): 20 s on 4 vCPUs (Intel Xeon 6975P-C).", "HSEsol relaxation (30 atoms, 15 k-points, 5 steps): 5.3 min on 16 vCPUs (AMD EPYC).", "r²SCAN single point with band energies, 3 runs (30 atoms, 24 k-points): from 5 s (bands at 16 k-points) to 10 s (bands at 52 k-points) on 16 vCPUs, summing to 23 s.", "HSEsol single point with band energies (30 atoms, 15 k-points, bands at 1 k-point): 70 s on 16 vCPUs (AMD EPYC).", "Together these used 2.0 vCPU-hours."]}}